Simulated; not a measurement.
{"formula": "ZrCo2Zn", "space_group": "Fm-3m", "property": "magnetic moments under pressure", "method": {"name": "r²SCAN, from cells of slightly less and more volume with the shape and atoms relaxed, at 0 K", "program": "dft", "known_error": "In our tests of r²SCAN on three strongly magnetic metals, the net moment's fall with pressure was within 12% of the measured one in two of them, but three times too small in YFe₂, and in 29 crystals whose d ln m/d ln V was 1 or more, another meta-GGA found no magnetic order in half, and typically differed by a factor of two in the rest."}, "notes": ["The remaining notes are on the crystal's structure and ground state.", "r²SCAN puts the magnetic metals Cr, Fe and Co too low in energy beside many of their compounds, so one that has been made can seem unstable, most of all where that element is among its competing phases.", "r²SCAN can give a metal moments that are too large, or that the real one lacks, and can choose the wrong order."], "caution": "The crystal's structure or ground state is in some doubt; see the notes after the results.", "values": {"log_moment_slope_with_log_volume": 2.21, "hydrostatic_bulk_modulus_GPa": 128}, "structure": {"cell": {"a": 6.062}, "sites": [["Zr", "4a", 0, 0, 0], ["Co", "8c", 0.25, 0.25, 0.25], ["Zn", "4b", 0.5, 0.5, 0.5]], "relaxed_in": "r²SCAN", "starting_structure": "a calculated one from the Materials Project"}, "ground_state": {"method": "r²SCAN", "program": "dft", "energy_above_hull_meV_per_atom": 34, "magnetic_order": "antiferromagnetic"}, "notes_on_the_results": {"notes": ["With 2% less and more volume (steps of 0.02 in ln V), and the shape and atoms relaxed, in the same magnetic order, the pressure changes by +2.68 and −2.46 GPa, which is a bulk modulus of 128 GPa.", "The integral of the spin density's size, which is 0.80 μB per atom, changes by −4.60% when squeezed and by +4.24% when stretched, so d ln m/d ln V is 2.21.", "The remaining notes are on the crystal's structure and ground state.", "In its magnetic order, a distortion strains the crystal by up to 2.2%, which is averaged out in the structure that is given."]}, "run_times": {"this_property": ["r²SCAN relaxation in a fixed cell, 7 runs (8 atoms, 768 k-points, spin-polarised, 1 step): 11 to 19 s each on 16 vCPUs (AMD EPYC), summing to 89 s."]}}